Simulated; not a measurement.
{"formula": "KPaBr5", "space_group": "C2/c", "property": "electric field gradients and quadrupole couplings", "method": {"name": "r²SCAN+rVV10", "program": "dft", "known_error": "In our tests on 74 crystals, none a known magnet or with a U, 83 quadrupole couplings lay typically 10% from the measured ones, but small ones can be far off, and in four salts with nearly degenerate d orbitals Fe's Mössbauer splittings were mostly 1.6 to 3 times too large."}, "notes": ["The gradients are for atoms at rest. Vzz is the tensor's principal value of largest size. A coupling is the size of eQVzz/h, for the isotope's tabulated quadrupole moment Q (Stone, IAEA, INDC(NDS)-0833, 2021). A site's number counts its element's sites in the structure's order.", "Spin–orbit coupling is left out, which can move the gradients at and beside Pa. In our tests it moved some heavy elements' by next to nothing, and Bi's in Bi₂Se₃ by over half.", "The gradients are those of the magnetic state, whose order, uneven filling of the orbitals or slight distortion can give a site a gradient or an asymmetry that the structure's symmetry forbids. Where it makes a site's atoms differ, the largest is given. An NQR line leaves out the hyperfine field of that order, which would split it.", "The remaining notes are on the crystal's structure and ground state.", "Few compounds of Pa have been made, so a missing competing phase is likelier than usual.", "A partly filled 5f shell has several states in r²SCAN, and a calculation can end in one that is up to 0.1 eV per atom above the lowest, with another gap and another ranking of the magnetic orders.", "r²SCAN puts the filled 5f levels of protactinium too high and the empty ones too low, so the real gap may be much wider than r²SCAN's, as it was by 1.5 to 2 eV in our tests of three dioxides.", "With spin–orbit coupling a gap in r²SCAN+rVV10 is usually too narrow, so it needn't be nearer the real one than the gap without.", "r²SCAN+rVV10 can choose the wrong magnetic order, or give one to a crystal that really has none."], "caution": "The crystal's structure or ground state is in some doubt; see the notes after the results.", "values": {"sites": {"K": {"Vzz_1e21_V_per_m2": -0.93, "asymmetry": 0.38, "isotope": "39K", "quadrupole_coupling_size_MHz": 1.35, "highest_NQR_line_MHz": 0.691}, "Pa": {"Vzz_1e21_V_per_m2": null}, "Br1": {"Vzz_1e21_V_per_m2": 17.3, "asymmetry": 0.46, "Vzz_axis": "along c (towards a neighbouring Pa)", "isotope": "79Br", "quadrupole_coupling_size_MHz": 129, "highest_NQR_line_MHz": 66.9}, "Br2": {"Vzz_1e21_V_per_m2": -7.24, "asymmetry": 0.65, "Vzz_axis": "at 88° to its shortest bond (to Pa)", "isotope": "79Br", "quadrupole_coupling_size_MHz": 54.0, "highest_NQR_line_MHz": 28.9}, "Br3": {"Vzz_1e21_V_per_m2": 6.47, "asymmetry": 0.26, "Vzz_axis": "towards a neighbouring Pa", "isotope": "79Br", "quadrupole_coupling_size_MHz": 48.3, "highest_NQR_line_MHz": 24.4}}}, "structure": {"cell": {"a": 12.323, "b": 7.869, "c": 11.523, "beta": 114.29}, "sites": [["K", "4e", 0, 0.4907, 0.25], ["Pa", "4a", 0, 0, 0], ["Br", "4e", 0, 0.057, 0.25], ["Br", "8f", 0.1094, 0.3135, 1.0248], ["Br", "8f", 0.2148, 0.1576, 0.626]], "relaxed_in": "r²SCAN+rVV10", "starting_structure": "a calculated one from the Alexandria database"}, "ground_state": {"method": "r²SCAN+rVV10", "program": "dft", "energy_above_hull_meV_per_atom": 67, "magnetic_order": "antiferromagnetic"}, "notes_on_the_results": {"notes": ["In 10²¹ V/m², Vzz comes out as +39.9 (asymmetry 0.25) at Pa. That isn't given as a value, since the f shell may be partly filled, and this calculation can't be relied on for which of its orbitals are filled.", "By Löwdin's projections, Br1's p orbital along the axis of Vzz holds 1.65 electrons, and the two across it 1.84 each on average; Br2's p orbital along the axis of Vzz holds 1.84 electrons, and the two across it 1.77 each on average; Br3's p orbital along the axis of Vzz holds 1.72 electrons, and the two across it 1.81 each on average. These counts move charge from anions to cations, so they compare only between sites with like neighbours, and to about 0.03 electron. In our tests an imbalance of under 0.2 electron followed the gradient poorly.", "The remaining notes are on the crystal's structure and ground state.", "The crystal's relaxation moved far from the starting structure.", "The ground state's moments on protactinium are the spins alone, without the orbital moments that spin–orbit coupling brings. The real moments on protactinium, and their order, may be quite different, or they may vanish."]}, "run_times": {"this_property": ["r²SCAN+rVV10 single point with electric field gradients (14 atoms, 75 k-points, spin-polarised): 1.8 min on 16 vCPUs (Intel Xeon).", "r²SCAN+rVV10 single point (14 atoms, 75 k-points, spin-polarised): 1.9 min on 16 vCPUs (Intel Xeon).", "Together these used 59 vCPU-minutes."]}}